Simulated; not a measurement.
{"title": "HCl adding across the Zr–O back bond of (*O)₂ZrF₂, on α-cristobalite SiO₂(101) with 4.9 single silanols per nm² (after 1 HF)", "sort": "addition across a back bond", "process": "chemical etching, by neutral molecules or atoms in a vacuum, with no ions, light or solvent", "equation": "(*O)₂ZrF₂ + HCl(g) → (*O)ZrClF₂···*OH", "notation": "A star marks an atom that is bound to the rest of the solid, a dot a dangling bond, and (g) one molecule or atom in the gas.", "surface": "α-cristobalite SiO₂(101) with 4.9 single silanols per nm². Zr took the place of the reacting Si atom. On the reacting Zr atom, F took the place of OH. The surface had already been through (*O)₃ZrF + HF(g) → (*O)₂ZrF₂···*OH. Each earlier step gave the lowest such product that a search found, whatever its barrier. The reacting atom also has a dative bond to *OH, which the step's equation leaves out.", "molecules": ["HCl, hydrogen chloride"], "series": [{"series": "A molecule breaks one of a surface atom's bonds (the proton's relay: none; the surface: α-cristobalite SiO₂(101) with 4.9 single silanols per nm²; the site: 1; the bond: to *O (a back bond); the atom's end groups: F₂; the atom's bonds to the solid: 2; the earlier steps: 1 × HF; the reacting element: Zr)", "what_changes": "the etchant", "here": "HCl"}, {"series": "A molecule breaks one of a surface atom's bonds (the etchant: HCl; the proton's relay: none; the surface: α-cristobalite SiO₂(101) with 4.9 single silanols per nm²; the site: 1; the bond: to *O (a back bond); the atom's end groups: F₂; the atom's bonds to the solid: 2; the earlier steps: 1 × HF)", "what_changes": "the reacting element", "here": "Zr"}, {"series": "A molecule breaks one of a surface atom's bonds (the etchant: HCl; the proton's relay: none; the surface: α-cristobalite SiO₂(101) with 4.9 single silanols per nm²; the site: 1; the atom's end groups at first: F; the reacting element: Zr; the kind of bond: one to the solid; the earlier steps' gas: HF)", "what_changes": "the number of earlier steps on that atom", "here": "1, (*O)₂ZrF₂, bond to *O (a back bond)"}], "method": {"slab": "The slab was cut from the bulk crystal, with two sheets of tetrahedra. Its lowest layers are held at the bulk's places, and their cut bonds are capped with H. Its top was annealed with the learned potential PET-MAD-S 1.6, and r²SCAN+rVV10 then chose among several forms. For this record DFT relaxed all but the 40 held atoms of the slab's 113 (ZrSi₃₁H₁₆O₆₃F₂), in a periodic cell of 12.86 by 12.86 Å at 99° (1.63 nm²) that is 25 Å high. The cell's sides and the held atoms' places were set beforehand, with our DFT code, another plane-wave PAW code.", "dft": "Plane-wave PAW DFT in VASP 6.6.1, with a cutoff of 500 eV, the Γ point alone, Gaussian smearing of 0.01 eV and a dipole correction. Each gas is one molecule in a box, at the same cutoff. The PAW datasets are VASP's Cl_h, F_GW_new, H_GW, O_GW_new, Si and Zr_sv_GW, whose projectors are applied in real space on slabs. Structures were converged on r²SCAN+rVV10's own forces, to 0.03 eV/Å unless a doubt says otherwise, by our optimiser, in which a learned potential only chooses the next point. Each energy is then a single point from a fresh start, with its total moment held at a whole number. Where a closed shell on a slab had orbitals that polarise easily, or a narrow gap, a start with opposed moments was tried too, and a triplet if that won, if the gap was narrow or, in r²SCAN+rVV10, if one atom had filled and empty levels close together. A molecule with a small gap was tried at other total moments. Other methods began from r²SCAN+rVV10's moments, and on a slab kept an open shell's total. The lowest state is given, and that search can miss a lower one. The values in HSE06-D3(BJ), rev-vdW-DF2 and RPBE are such single points on r²SCAN+rVV10's structures, and not those methods' own minima or saddles. RPBE has no dispersion term, so can put a state that dispersion binds, as it does a large adsorbed molecule, far too high. Short launches in RPBE start each run, seed its spins, and print the charges of r²SCAN+rVV10's orbitals, which they then hold still. Their energies and forces, of which VASP can warn, aren't used. HSE06's exact exchange is on VASP's coarser grid (PRECFOCK = Fast), which by an estimate puts about 1% of such cases off by 0.02 to 0.05 eV, or over 10% of a small value.", "search": "Paths were searched with the potential PET-MAD (PET-MAD-S 1.6, learned from r²SCAN without spin), with D3(BJ) added. From 2 choices of reacting atoms it relaxed 165 poses with the bonds half made, tried to climb from 15 of them to saddles, and drove the bonds from 16 other starts, and found 24 paths, repeats included. 4 of the lowest paths were then tried in DFT. The record gives one that runs downhill from the gas if there is one, and otherwise the lowest, preferring those without side reactions. Each saddle has a negative curvature in DFT, and was followed down on both sides. A lower path, or another reaction altogether, may exist. Any barrier between the gas and the path's start wasn't searched for in DFT. Beside those counts, a second search from 30 new starts, with another learned potential, offered DFT two further paths. The path that is given came from it. The lowest product was also sought by a second search, from new starts.", "zero_point_terms": "They are harmonic, from the vibrations of 10 atoms at and around the reacting bonds, with all the others held. DFT's are from central differences of 0.03 Å, which soften the turning of an X–H, so that a free H₂'s or HF's reads up to about 200i cm⁻¹. "}, "known_errors": ["Where 17 saddles from the same search were set against experiments, mostly for small molecules on silicon and metals, r²SCAN+rVV10's energy from the gas was off by 0.38 eV on average (70% of their mean size), and too low in 16. Against seven measured activation energies of eliminations from silanes, halodisilanes and germanes in the gas, r²SCAN+rVV10 with zero-point terms was off by 0.18 eV on average (8%), and missed our mark on the changes between like reactions (0.28 eV off, or about 100% of their mean size). On those molecules ωB97M-V (7%) and CCSD(T) (5%) met our marks. The highest step of one atom's removal didn't predict the measured activation energies of eight whole etches of Si and SiO₂, and missed our mark. Three of those, all by halogens or their atoms, had a stage for which no path to a stable product was found, and the other five were off by 0.8 eV on average (about 80%). These checks, and any counts of repeated searches, are from calculations in our DFT code, another code. The quickest 26 of 28 steps that were searched afresh in both codes had the same sort of outcome, though in one a search found only a part of the path. Their r²SCAN+rVV10 barriers and other energies differed by a mean 0.018 eV (under 2%), and by at most 0.05 eV but for two reaction energies (0.13 and 0.28 eV), whose searches probably found different products. The other 2 weren't compared.", "In a random 44 steps with a whole barrier, a harder search from another seed moved that by a mean 0.04 eV (3%), and lowered no highest saddle by over 0.05 eV, but in two it found only a barrier 0.3 or 0.5 eV (5 or 48%) higher. Of eight with a partial or stray path, it lowered one by 1.05 eV (75% of those barriers' mean). Of 11 with no barrier, it gave a saddle in one. ", "Energies are electronic ones, extrapolated to no smearing, with no zero-point, thermal or entropy terms and no spin–orbit coupling. They hold for this slab and coverage, and the slab's size wasn't varied for this case.", "A surface that earlier steps prepared may not be in its lowest form. "], "reacting_bonds": {"mechanism_searched": "The reacting Zr atom gains Cl, and its O gains H. The learned potential found no product in which those two stay apart, so they may keep a dative bond (···).", "site_and_mechanism": "directly", "bonds_to_form": ["Zr81–Cl114", "O85–H115"], "bonds_to_break": ["Cl114–H115"], "bonds_free_to_break_or_stay": ["Zr81–O85"]}, "outcome": "One saddle was found on the path.", "values": [{"quantity": "barrier", "definition": "The energy of the saddle less that of the adsorbed complex. The path itself starts 0.06 eV above the latter, and no barrier between those two was calculated.", "eV": {"r²SCAN+rVV10": 0.19, "HSE06-D3(BJ)": 0.2, "rev-vdW-DF2": 0.2, "RPBE": 0.22}, "agreement": "The slab's 3 methods with dispersion span 0.01 eV, or 5% of r²SCAN+rVV10's value.", "zero_point_term_to_add_eV": {"r²SCAN+rVV10": -0.06}}, {"quantity": "saddle's energy from the gas", "definition": "The energy of the saddle less that of the reactants apart. It's negative where the saddle lies below the gas's level.", "eV": {"r²SCAN+rVV10": -0.27, "HSE06-D3(BJ)": -0.18, "rev-vdW-DF2": -0.19, "RPBE": 0.27}, "agreement": "The slab's 3 methods with dispersion agree on the sign, and span 0.09 eV, or 33% of r²SCAN+rVV10's value. RPBE, without dispersion, has the opposite sign to r²SCAN+rVV10.", "zero_point_term_to_add_eV": {"r²SCAN+rVV10": 0.0}}, {"quantity": "reverse barrier", "definition": "The energy of the saddle less that of the path's end.", "eV": {"r²SCAN+rVV10": 0.33, "HSE06-D3(BJ)": 0.35, "rev-vdW-DF2": 0.26, "RPBE": 0.29}, "agreement": "The slab's 3 methods with dispersion span 0.09 eV, or 27% of r²SCAN+rVV10's value.", "zero_point_term_to_add_eV": {"r²SCAN+rVV10": -0.13}}, {"quantity": "largest rise", "definition": "Each method's own largest rise from one state to a later one, between the reactants and the products, among the states that it calculated. In r²SCAN+rVV10 it's from the adsorbed complex to the saddle.", "eV": {"r²SCAN+rVV10": 0.19, "HSE06-D3(BJ)": 0.2, "rev-vdW-DF2": 0.2, "RPBE": 0.27}, "agreement": "The slab's 3 methods with dispersion span 0.01 eV, or 5% of r²SCAN+rVV10's value.", "zero_point_term_to_add_eV": {"r²SCAN+rVV10": -0.06}}, {"quantity": "adsorption energy", "definition": "The energy of the adsorbed complex less that of the reactants apart. It's negative where the gas binds, before it reacts. Only places near the reacting sites were searched.", "eV": {"r²SCAN+rVV10": -0.46, "HSE06-D3(BJ)": -0.38, "rev-vdW-DF2": -0.39, "RPBE": 0.05}, "agreement": "The slab's 3 methods with dispersion agree on the sign, and span 0.08 eV, or 17% of r²SCAN+rVV10's value. RPBE, without dispersion, has the opposite sign to r²SCAN+rVV10.", "zero_point_term_to_add_eV": {"r²SCAN+rVV10": 0.06}}, {"quantity": "reaction energy", "definition": "The energy of the path's end less that of the reactants apart. It's negative where the step releases energy. The product is the minimum in which this path ends, and may not be the lowest.", "eV": {"r²SCAN+rVV10": -0.61, "HSE06-D3(BJ)": -0.53, "rev-vdW-DF2": -0.45, "RPBE": -0.02}, "agreement": "The slab's 3 methods with dispersion agree on the sign, and span 0.16 eV, or 26% of r²SCAN+rVV10's value.", "zero_point_term_to_add_eV": {"r²SCAN+rVV10": 0.13}}, {"quantity": "reaction energy to the lowest product found", "definition": "The same equation's energy, to the lowest product of a separate search over sites and conformers, which a learned potential proposed and DFT relaxed. No path to that product was calculated. This case's series take this value. Its route or site: directly. In it O78 is bonded to H115, Si54 and Zr81; Zr81 is bonded to F111, O85, F112, O78, O57 and Cl114; Cl114 is bonded to Zr81; H115 is bonded to O78.", "eV": {"r²SCAN+rVV10": -0.74, "HSE06-D3(BJ)": -0.65, "rev-vdW-DF2": -0.59, "RPBE": -0.16}, "agreement": "The slab's 3 methods with dispersion agree on the sign, and span 0.15 eV, or 20% of r²SCAN+rVV10's value. RPBE, without dispersion, has the same sign as r²SCAN+rVV10."}], "rate_constants": {"about": "log₁₀ of rates in s⁻¹ over one saddle at one site, by harmonic transition-state theory. Each takes its method's energies, and r²SCAN+rVV10's quantum vibrations of the atoms that the zero-point terms cover, with those under 50 cm⁻¹ raised to that. The spread is that of the methods with dispersion. It isn't the whole error, since tunnelling, other paths, anharmonic motion and the other atoms' entropy are left out. None is given where a barrier is too low for the theory, or from a molecule that the method binds by under 3kT. They haven't been checked against measurements, and aren't rates of growth or etching.", "tables": [{"of": "From the gas over the saddle. It's for a free site and an ideal gas at 1 Torr, and holds while adsorbed molecules mostly desorb again. None is given where they would mostly fill the site.", "rates": [{"celsius": 250, "log10_per_second": {"r²SCAN+rVV10": null, "HSE06-D3(BJ)": 4.4, "rev-vdW-DF2": 4.5, "RPBE": 0.1}}, {"celsius": 600, "log10_per_second": {"r²SCAN+rVV10": 4.3, "HSE06-D3(BJ)": 3.8, "rev-vdW-DF2": 3.8, "RPBE": 1.2}, "spread_in_decades": 0.5}]}, {"of": "From the adsorbed complex over the saddle. The molecule can desorb instead, so this doesn't rank gases by how readily they react.", "rates": [{"celsius": 25, "log10_per_second": {"r²SCAN+rVV10": 10.3, "HSE06-D3(BJ)": 10.0, "rev-vdW-DF2": 10.1, "RPBE": null}, "spread_in_decades": 0.3}, {"celsius": 250, "log10_per_second": {"r²SCAN+rVV10": 11.3, "HSE06-D3(BJ)": 11.1, "rev-vdW-DF2": 11.2, "RPBE": null}, "spread_in_decades": 0.2}, {"celsius": 600, "log10_per_second": {"r²SCAN+rVV10": 11.8, "HSE06-D3(BJ)": 11.7, "rev-vdW-DF2": 11.7, "RPBE": null}, "spread_in_decades": 0.1}]}, {"of": "Backwards from the path's end over the saddle.", "rates": [{"celsius": 25, "log10_per_second": {"r²SCAN+rVV10": 9.2, "HSE06-D3(BJ)": 8.9, "rev-vdW-DF2": 10.5, "RPBE": 10.0}, "spread_in_decades": 1.6}, {"celsius": 250, "log10_per_second": {"r²SCAN+rVV10": 10.8, "HSE06-D3(BJ)": 10.6, "rev-vdW-DF2": 11.5, "RPBE": 11.2}, "spread_in_decades": 0.9}, {"celsius": 600, "log10_per_second": {"r²SCAN+rVV10": 11.7, "HSE06-D3(BJ)": 11.5, "rev-vdW-DF2": 12.1, "RPBE": 11.9}, "spread_in_decades": 0.6}]}]}, "states": {"about": "All of these are r²SCAN+rVV10's, unless a key names another method. An atom's number is its place in the cell, and a bonded neighbour is any atom within about 1.3 times the sum of the covalent radii, which at a saddle can be a mere contact. Energies count from the surface before the step, with any arriving gas far away. An imaginary wavenumber is from DFT's curvature along a direction that the optimiser's model gave, so its size is roughly a lower limit. Stiff vibrations are the harmonic ones above 1300 cm⁻¹, of the atoms around the reacting bonds alone. A slab's gap and edges are those of the whole thin slab at its k-points, surface states and underside included, so they aren't the material's own. Where a molecule has no bound empty level, its LUMO is a state of its box. The dipole is the whole cell's, and is positive where its positive end is on top. Bader's charges are from VASP's smooth valence density, in basins that critic2 found, and in tests lay up to 0.23 e from those of our DFT code (about 6% of Si's, and 10% of H's). ", "in_order": [{"state": "the surface before the step", "is": "a minimum", "lengths_Å": {"Zr81–O85": 1.95}, "stiff_vibrations_per_cm": [3684], "bonded_neighbours_Å": {"Zr81": "F111 1.91, F112 1.97, O78 1.95, O85 1.95, O57 2.38", "O85": "Si61 1.61, Zr81 1.95"}, "bader_charges_e": {"Zr81": 2.73, "O85": -1.45}, "gap_eV": {"r²SCAN+rVV10": 6.18, "HSE06-D3(BJ)": 7.48}, "band_edges_from_the_vacuum_eV": {"r²SCAN+rVV10": {"highest_filled": -8.29, "lowest_empty": -2.11}, "HSE06-D3(BJ)": {"highest_filled": -9.23, "lowest_empty": -1.74}}, "dipole_e_Å": -0.35, "angles_deg": {"Zr81–O85–Si61": 155}}, {"state": "the arriving gas", "is": "a molecule of HCl", "lengths_Å": {"Cl114–H115": 1.28}, "stiff_vibrations_per_cm": [2979], "bonded_neighbours_Å": {"Cl114": "H115 1.28", "H115": "Cl114 1.28"}, "bader_charges_e": {"Cl114": -0.3, "H115": 0.3}, "homo_lumo_gap_eV": {"r²SCAN+rVV10": 7.79, "HSE06-D3(BJ)": 8.3}}, {"state": "the adsorbed complex", "is": "a minimum off the path, the lowest that was found with the gas whole, which may lie at another site", "energy_eV": -0.46, "lengths_Å": {"Cl114–H115": 1.31, "Cl114–Zr81": 3.07, "H115–O106": 1.97}, "stiff_vibrations_per_cm": [2601, 3650], "bonded_neighbours_Å": {"Zr81": "F111 1.91, F112 1.98, O78 1.95, O85 1.96, O57 2.40, Cl114 3.07", "O106": "H109 0.97, Si83 1.63", "Cl114": "H115 1.31, Zr81 3.07", "H115": "Cl114 1.31"}, "bader_charges_e": {"Zr81": 2.73, "O106": -1.47, "Cl114": -0.37, "H115": 0.38, "sum over the atoms from the gas": 0.01}, "gap_eV": {"r²SCAN+rVV10": 6.18, "HSE06-D3(BJ)": 7.47}, "dipole_e_Å": -0.3}, {"state": "the path's start", "is": "a minimum", "energy_eV": -0.4, "lengths_Å": {"Zr81–Cl114": 3.02, "O85–H115": 2.55, "Cl114–H115": 1.29, "Zr81–O85": 1.97}}, {"state": "the saddle", "is": "a saddle", "energy_eV": -0.27, "lengths_Å": {"Zr81–Cl114": 2.78, "O85–H115": 1.38, "Cl114–H115": 1.44, "Zr81–O85": 2.09}, "angles_deg": {"H115–Cl114–Zr81": 59, "O85–Zr81–Cl114": 66, "Cl114–H115–O85": 150, "Zr81–O85–H115": 84}, "imaginary_wavenumber_per_cm": 374, "stiff_vibrations_per_cm": [1485, 3687], "bonded_neighbours_Å": {"Zr81": "F111 1.91, F112 1.95, O78 1.94, O85 2.09, O57 2.39, Cl114 2.78", "O85": "Si61 1.62, Zr81 2.09", "Cl114": "H115 1.44, Zr81 2.78", "H115": "Cl114 1.44"}, "bader_charges_e": {"Zr81": 2.74, "O85": -1.46, "Cl114": -0.53, "H115": 0.48, "sum over the atoms from the gas": -0.05}, "gap_eV": {"r²SCAN+rVV10": 5.8, "HSE06-D3(BJ)": 7.02}, "dipole_e_Å": -0.4}, {"state": "the path's end", "is": "a minimum", "energy_eV": -0.61, "lengths_Å": {"Zr81–Cl114": 2.49, "O85–H115": 0.99, "Cl114–H115": 2.06, "Zr81–O85": 2.32}, "stiff_vibrations_per_cm": [3231, 3714], "bonded_neighbours_Å": {"Zr81": "F111 1.91, F112 1.94, O78 1.98, O85 2.32, O57 2.40, Cl114 2.49", "O85": "H115 0.99, Si61 1.66, Zr81 2.32", "Cl114": "Zr81 2.49", "H115": "O85 0.99"}, "bader_charges_e": {"Zr81": 2.72, "O85": -1.48, "Cl114": -0.67, "H115": 0.67, "sum over the atoms from the gas": 0.0}, "gap_eV": {"r²SCAN+rVV10": 5.51, "HSE06-D3(BJ)": 6.54}, "dipole_e_Å": -0.52}]}, "structures": {"about": "Positions in Å of the reacting groups and the atoms that hold them, with the vacuum along +z. The minima and saddles are r²SCAN+rVV10's. The slab is periodic in its plane, so two bonded atoms may be printed a cell apart.", "the path's start": "O57 5.34 11.33 11.53; Si61 7.41 14.19 11.85; O78 3.46 13.19 12.50; Zr81 4.91 12.48 13.60; O85 6.38 13.59 12.92; F111 4.31 13.25 15.24; F112 4.68 10.56 14.02; Cl114 7.34 11.84 15.26; H115 8.09 12.43 14.40", "the saddle": "O57 5.36 11.28 11.58; Si61 7.46 14.17 11.83; O78 3.56 13.19 12.44; Zr81 4.87 12.40 13.65; O85 6.50 13.53 12.98; F111 4.12 13.25 15.18; F112 4.49 10.53 14.04; Cl114 7.19 12.01 15.13; H115 7.17 12.92 14.02", "the path's end": "O57 5.37 11.23 11.68; Si61 7.47 14.19 11.80; O78 3.68 13.19 12.40; Zr81 4.75 12.24 13.77; O85 6.49 13.56 12.98; F111 3.73 13.10 15.14; F112 4.16 10.41 14.01; Cl114 6.73 11.84 15.22; H115 7.04 13.24 13.74"}, "run_times": ["r²SCAN+rVV10 relaxation in VASP, with the learned potential PET-MAD choosing the steps (111 atoms): 1,102 s on 16 vCPUs (AMD EPYC).", "r²SCAN+rVV10 single point in VASP, after a rough start in RPBE, 17 runs (111 to 115 atoms): 218 to 752 s each on 32 vCPUs (AMD EPYC, Intel Xeon).", "search for the lowest product with the learned potential PET-MAD and D3(BJ), 5 runs (113 to 115 atoms): 232 to 464 s each on 16 vCPUs (AMD EPYC, Intel Xeon).", "r²SCAN+rVV10 relaxation in VASP, with the learned potential PET-MAD choosing the steps, 13 runs (111 to 115 atoms): 301 to 730 s each on 32 vCPUs (AMD EPYC, Intel Xeon).", "r²SCAN+rVV10 relaxation of a molecule in VASP, with the learned potential PET-MAD choosing the steps, 2 runs (2 atoms): 57 to 112 s each on 8 vCPUs (AMD EPYC).", "r²SCAN+rVV10 single point of a molecule in VASP, after a rough start in RPBE, 2 runs (2 atoms): 91 to 94 s each on 8 vCPUs (AMD EPYC).", "relaxations with the learned potential PET-MAD and D3(BJ) (113 atoms): 510 s on 8 vCPUs (AMD EPYC).", "search for the step's paths with the learned potential PET-MAD and D3(BJ) (115 atoms): 3,452 s on 16 vCPUs (AMD EPYC).", "starts for a second search with the learned potential PET-MAD and D3(BJ) (115 atoms): 311 s on 8 vCPUs (AMD EPYC).", "searches for saddles and their ends with a learned potential, and not DFT (115 atoms): 64 s on one shared H100.", "single points on a second search's paths with the learned potential PET-MAD and D3(BJ) (115 atoms): 113 s on 4 vCPUs (AMD EPYC).", "r²SCAN+rVV10 search for saddles and their ends in VASP, with the learned potential PET-MAD choosing the steps (115 atoms): 3,752 s on 32 vCPUs (Intel Xeon).", "first guesses at the step's saddles with the learned potential PET-MAD and D3(BJ) (115 atoms): 404 s on 16 vCPUs (AMD EPYC).", "relaxations with a learned potential, and not DFT (115 atoms): 41 s on one shared H100.", "checks of the proposed structures with the learned potential PET-MAD and D3(BJ) (115 atoms): 21 s on 8 vCPUs (Intel Xeon).", "rev-vdW-DF2 single point in VASP, after a rough start in RPBE, 5 runs (113 to 115 atoms): 245 to 579 s each on 16 vCPUs (AMD EPYC).", "RPBE single point in VASP, after a rough start in RPBE, 5 runs (113 to 115 atoms): 140 to 351 s each on 16 vCPUs (AMD EPYC, Intel Xeon).", "HSE06-D3(BJ) single point in VASP, after a rough start in RPBE, 5 runs (113 to 115 atoms): 472 to 1,437 s each on 32 vCPUs (AMD EPYC, Intel Xeon).", "rev-vdW-DF2 single point of a molecule in VASP, after a rough start in RPBE (2 atoms): 48 s on 8 vCPUs (AMD EPYC).", "RPBE single point of a molecule in VASP, after a rough start in RPBE (2 atoms): 26 s on 8 vCPUs (AMD EPYC).", "HSE06-D3(BJ) single point of a molecule in VASP, after a rough start in RPBE (2 atoms): 37 s on 8 vCPUs (AMD EPYC).", "r²SCAN+rVV10 force constants by finite differences in VASP, 4 runs (113 to 115 atoms): 3,592 to 6,785 s each on 32 vCPUs (AMD EPYC, Intel Xeon).", "r²SCAN+rVV10 force constants by finite differences in VASP (2 atoms): 359 s on 8 vCPUs (AMD EPYC)."]}